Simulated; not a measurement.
{"formula": "Er4PdGa12", "space_group": "Im-3m", "property": "orbital make-up of the electronic states", "method": {"name": "r²SCAN, with Löwdin's projections of the states", "program": "our DFT code", "known_error": "In our tests on 61 crystals, our DFT code and VASP agreed within 0.05 eV on a centre and 1 point on a share nine times in ten, but another choice of orbitals often changes a share by 10 to 60% of itself, and typically moves a centre by 0.1 eV, or by 0.3 for an early metal's d and 0.7 for a metal's p."}, "notes": ["Our DFT code projects the states on free atoms' orbitals, made orthogonal by Löwdin's method, and our own script averages over energy, so counts and shares are approximate.", "A shell's centre is the mean energy of the middle 80% of its filled states, over all its element's atoms, and its marks are the means around their 10% and 90% points. Its count includes its share of the bonds, so a formally empty shell has one too.", "Energies are from the Fermi level, and states are counted down to −12 eV, or −17 for Er 5d, Ga 4s and Ga 4p. A shell may have gaps between its marks, so its centre is a mean and needn't be a level. Weight in a distant band can pull a mark far out, and the centre too.", "Densities of states are of both spins, and are converged to about 5%, except beside narrow peaks and in dips. Those at the Fermi level are averaged over about 0.1 eV, so beside a steep edge they take in its tail.", "The rest of the states lies in shells that aren't named, such as most elements' outer s, or in no orbital, as between the atoms. Most metals' empty p shells aren't projected on, so their neighbours' counts and shares take in part of that weight.", "The d shell of Er is wide enough to take in part of the neighbours' states, so its weight in the filled states and at the Fermi level can be too high.", "The remaining notes are on the crystal's structure and ground state.", "Er is calculated as trivalent, with its 4f electrons held in the core, so their moment and levels are left out. Its PAW file is pslibrary's, regenerated with an added f projector that was set by agreement with VASP."], "values": {"filled_shells": {"Er 5d": {"electrons_per_atom": 2.4, "centre_eV": -2.88, "lower_mark_eV": -7.2, "upper_mark_eV": -0.7}, "Pd 4d": {"electrons_per_atom": 9.2, "centre_eV": -4.05, "lower_mark_eV": -5.5, "upper_mark_eV": -2.5}, "Ga 4s": {"electrons_per_atom": 1.0, "centre_eV": -6.52, "lower_mark_eV": -10.1, "upper_mark_eV": -2.2}, "Ga 4p": {"electrons_per_atom": 2.0, "centre_eV": -3.6, "lower_mark_eV": -8.4, "upper_mark_eV": -0.9}}, "states_at_the_fermi_level_per_eV_per_atom": 0.17, "mean_states_per_eV_per_atom_in_ranges_from_the_fermi_level": {"−1.5 to 0 eV": 0.37, "−0.3 to 0 eV": 0.21, "0 to 0.3 eV": 0.26, "0 to 1.5 eV": 0.3}, "shares_at_the_fermi_level_percent": {"Ga 4p": 46, "Er 5d": 28, "Ga 4s": 20, "Pd 4d": 2, "the rest": 4}, "states_at_the_fermi_level_per_eV_per_atom_of_its_element": {"Er 5d": 0.2, "Pd 4d": 0.072, "Ga 4s": 0.048, "Ga 4p": 0.11}}, "structure": {"cell": {"a": 8.511}, "sites": [["Er", "8c", 0.25, 0.25, 0.25], ["Pd", "2a", 0, 0, 0], ["Ga", "12d", 0.25, 0, 0.5], ["Ga", "12e", 0.2973, 0, 0]], "relaxed_in": "r²SCAN", "starting_structure": "a calculated one from the Materials Project"}, "ground_state": {"method": "r²SCAN", "program": "our DFT code", "energy_above_hull_meV_per_atom": 0, "magnetic_order_without_4f_moments": "none"}, "notes_on_the_results": {"notes": ["Within 1.5 eV of the Fermi level the density of states, per eV and atom and averaged over about 0.1 eV, is highest (0.64) at the lower end of that range. Within 1.5 eV of the Fermi level it is lowest (0.15) at −0.05 eV."]}, "run_times": {"this_property": ["Our DFT code, r²SCAN single point with density of states (17 atoms, 6×6×6 k-mesh, 11×11×11 k-mesh for the density of states): 29 s on 16 vCPUs (AMD EPYC)."]}}